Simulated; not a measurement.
{"material": "GaN with B on 4.17% of the cation sites, stress-free", "series": ["GaN with 2 X on cation sites, in a cell of 48 formula units, stress-free: the element X changes", "Wurtzites with 2 B on cation sites, in a cell of 48 formula units, stress-free: the host changes", "GaN with n B on cation sites, in a cell of 48 formula units, stress-free: the number n changes"], "method": "Plane-wave PAW DFT in our DFT code, with static nuclei, in a neutral periodic cell of 48 formula units, Ga46B2N48. Structures were searched with the learned potential PET-MAD, which also proposed the steps, and relaxed on r²SCAN+rVV10's forces at the k-point (¼, ¼, ¼). Values in r²SCAN, PBEsol and LDA are each relaxed again in that functional, on its own lattice, and HSE06's are single points on the r²SCAN+rVV10 structures. Energies, gaps and charges are taken on four k-points that include Γ, after a search for lower electronic states, which also tries spin in the main method, and in the others if the gap is narrow. A gap is between the last filled and the first empty level there, a defect's included. The smooth cutoff is centred at 570 eV, or 510 eV in HSE06. The cell's size and c/a are free, and it keeps its hexagonal or cubic shape. The cations are in one fixed quasi-random arrangement. Coordinations are Hoppe's effective ones, with their weighted bond lengths. The layered structure is the wurtzite's own cell, relaxed with each column's mean buckling held at zero, so it needn't be a minimum. Rock salt and zinc blende have a quasi-random arrangement of their own. Two cells' levels are lined up by the mean electrostatic potential at their N atoms. There is no vibrational, surface or interface energy.", "known_errors": ["The checks against measurements give mean differences, for r²SCAN+rVV10 unless another method is named. Our marks were set beforehand. A value's is in brackets, and changes between compositions or stresses have to be within 50% of their size, with 80% going the right way.", "The lattice constant a, against AlScN and GaScN films: 0.8% off on 13 values (mark 1%); the changes are 31% off; 9 of 9 go the right way. This met our marks.", "The ratio c/a, against AlScN, AlBN, GaScN and ZnMgO films: 0.9% off on 20 values (mark 1.5%); the changes are 33% off; 12 of 12 go the right way. This met our marks.", "The HSE06 gap, against AlScN, AlBN, AlYN and ZnMgO films: 12% off on 13 values (mark 10%); the changes are 39% off; 7 of 8 go the right way. This missed our marks.", "The dopant's share past which rock salt is lower than wurtzite, against where it first appears in films: 33% off on 4 values (mark 25%). This missed our marks. It's 49% against 35 to 40% in AlScN, 37% against 58% in ZnMgO, and 19% against 30% in AlCrN.", "Other dopants weren't checked, nor the effects of vacancies or strain.", "VASP's r²SCAN+rVV10 differs by 1% on 7 energies (of 339 meV per formula unit on average).", "In undoped crystals, on 33 energies (of 350 meV per formula unit on average), the differences from the RPA are 3% for r²SCAN+rVV10, 5% for r²SCAN, 9% for PBEsol, 6% for LDA and 4% for HSE06.", "A doped cell's stress-free phases are searched twice, the second time harder. So a lower form may remain.", "Another quasi-random arrangement of the dopants changed 36 energies between phases by 5% on average, and 27 meV per formula unit at most."], "doubts": ["Some of these results are doubtful; see the notes after them."], "energy_over_the_wurtzite_phase_meV_per_formula_unit": {"layered hexagonal (held flat)": {"r²SCAN+rVV10": 472.4, "r²SCAN": 472.0, "PBEsol": 453.5, "LDA": 474.3, "HSE06": 469.1, "methods_agree_on_the_sign": "yes"}, "rock salt": {"r²SCAN+rVV10": 882.2, "LDA": 874.3, "HSE06": 937.9, "methods_agree_on_the_sign": "yes among these, but there is no value in r²SCAN and PBEsol"}, "zinc blende": {"r²SCAN+rVV10": 10.8, "r²SCAN": 11.2, "PBEsol": 8.9, "LDA": 8.0, "HSE06": 16.0, "methods_agree_on_the_sign": "yes"}}, "lowest_of_these": {"r²SCAN+rVV10": "wurtzite", "r²SCAN": "wurtzite", "PBEsol": "wurtzite", "LDA": "wurtzite", "HSE06": "wurtzite"}, "changes": {"from": "GaN, stress-free", "the layered hexagonal (held flat) phase's energy over the wurtzite phase's, in meV per formula unit": {"r²SCAN+rVV10": -17.8, "r²SCAN": -23.4, "PBEsol": -14.6, "LDA": -12.7, "HSE06": -20.6, "methods_agree_on_the_sign": "yes"}, "the rock salt phase's energy over the wurtzite phase's, in meV per formula unit": {"r²SCAN+rVV10": -9.1, "LDA": -6.3, "HSE06": -17.2, "methods_agree_on_the_sign": "yes among these, but there is no value in r²SCAN and PBEsol"}, "the zinc blende phase's energy over the wurtzite phase's, in meV per formula unit": {"r²SCAN+rVV10": -2.9, "r²SCAN": -2.8, "PBEsol": -2.7, "LDA": -2.8, "HSE06": -2.9, "methods_agree_on_the_sign": "yes"}, "the wurtzite phase's gap, in eV": {"r²SCAN+rVV10": 0.1, "r²SCAN": 0.11, "PBEsol": 0.1, "LDA": 0.1, "HSE06": 0.11, "methods_agree_on_the_sign": "yes"}, "the wurtzite phase's last filled and first empty levels, in eV": {"HSE06": [0.02, 0.13]}}, "phases": {"wurtzite": {"search": "PET-MAD relaxed 51 starts, of which 51 kept this phase, and r²SCAN+rVV10 refined 2.", "r²SCAN+rVV10": {"a_A": 3.151, "c_A": 5.134, "c_over_a": 1.629, "mean_u": 0.3766, "least_and_most_buckling_of_a_column_A": [0.6, 0.78], "volume_per_cation_site_A3": 22.07, "by_element": {"Ga": {"coordination": 4.0, "bond_A": 1.941, "bader_charge_e": 1.67}, "B": {"coordination": 4.0, "bond_A": 1.656, "bader_charge_e": 2.2}, "N": {"coordination": 3.8, "bond_A": 1.916, "bader_charge_e": -1.69}}}, "r²SCAN": {"a_A": 3.158, "c_A": 5.144}, "PBEsol": {"a_A": 3.156, "c_A": 5.144}, "LDA": {"a_A": 3.127, "c_A": 5.1}, "gap_eV": {"r²SCAN+rVV10": 2.47, "r²SCAN": 2.47, "PBEsol": 1.99, "LDA": 2.23, "HSE06": 3.37}}, "layered hexagonal (held flat)": {"r²SCAN+rVV10": {"a_A": 3.252, "c_A": 4.842, "c_over_a": 1.489, "mean_u": 0.5, "least_and_most_buckling_of_a_column_A": [0.0, 0.0], "volume_per_cation_site_A3": 22.17, "by_element": {"Ga": {"coordination": 3.4, "bond_A": 1.918, "bader_charge_e": 1.7}, "B": {"coordination": 3.0, "bond_A": 1.521, "bader_charge_e": 2.26}, "N": {"coordination": 3.1, "bond_A": 1.867, "bader_charge_e": -1.72}}}, "r²SCAN": {"a_A": 3.25, "c_A": 4.908}, "PBEsol": {"a_A": 3.258, "c_A": 4.857}, "LDA": {"a_A": 3.231, "c_A": 4.8}, "gap_eV": {"r²SCAN+rVV10": 2.1, "r²SCAN": 2.1, "PBEsol": 1.62, "LDA": 1.89, "HSE06": 2.95}, "last_filled_and_first_empty_levels'_shifts_from_the_wurtzite_phase_eV": {"HSE06": [0.3, -0.13]}}, "rock salt": {"search": "PET-MAD relaxed 51 starts, of which 51 kept this phase, and r²SCAN+rVV10 refined 3.", "r²SCAN+rVV10": {"a_A": 4.222, "volume_per_cation_site_A3": 18.81, "by_element": {"Ga": {"coordination": 5.7, "bond_A": 2.093, "bader_charge_e": 1.75}, "B": {"coordination": 3.0, "bond_A": 1.487, "bader_charge_e": 2.25}, "N": {"coordination": 5.1, "bond_A": 2.014, "bader_charge_e": -1.77}}}, "LDA": {"a_A": 4.198}, "gap_eV": {"r²SCAN+rVV10": 1.52, "LDA": 1.04, "HSE06": 2.27}, "last_filled_and_first_empty_levels'_shifts_from_the_wurtzite_phase_eV": {"HSE06": [0.13, -0.98]}}, "zinc blende": {"search": "PET-MAD relaxed 51 starts, of which 51 kept this phase, and r²SCAN+rVV10 refined 2.", "r²SCAN+rVV10": {"a_A": 4.453, "volume_per_cation_site_A3": 22.07, "by_element": {"Ga": {"coordination": 4.0, "bond_A": 1.941, "bader_charge_e": 1.65}, "B": {"coordination": 4.0, "bond_A": 1.652, "bader_charge_e": 2.21}, "N": {"coordination": 3.8, "bond_A": 1.916, "bader_charge_e": -1.68}}}, "r²SCAN": {"a_A": 4.462}, "PBEsol": {"a_A": 4.461}, "LDA": {"a_A": 4.42}, "gap_eV": {"r²SCAN+rVV10": 2.3, "r²SCAN": 2.3, "PBEsol": 1.83, "LDA": 2.07, "HSE06": 3.19}, "last_filled_and_first_empty_levels'_shifts_from_the_wurtzite_phase_eV": {"HSE06": [0.0, -0.18]}}}, "r²SCAN+rVV10_structure_of_the_wurtzite_phase": {"cell_A": [[9.452, 0.0, 0.0], [0.0, 10.914, 0.0], [0.0, 0.0, 10.268]], "fractional_positions": {"Ga": "0.0005 0.9983 0.0003; 0.1684 0.2477 0.0004; 0.9973 0.1661 0.2496; 0.1674 0.4143 0.2507; 0.0044 0.0003 0.5000; 0.1693 0.2422 0.5001; 0.9992 0.1665 0.7511; 0.1669 0.4154 0.7503; 0.0006 0.5003 0.0003; 0.1671 0.7522 0.0001; 0.9958 0.6668 0.2505; 0.1712 0.9188 0.2558; 0.0029 0.5005 0.5006; 0.1720 0.7553 0.5003; 0.9993 0.6680 0.7501; 0.1699 0.9187 0.7429; 0.3345 0.9989 0.9981; 0.4991 0.2498 0.0002; 0.3359 0.1608 0.2552; 0.5017 0.4222 0.2507; 0.4976 0.2440 0.5003; 0.3339 0.1629 0.7435; 0.5015 0.4171 0.7501; 0.3334 0.5001 0.9999; 0.5041 0.7496 0.0051; 0.3385 0.6658 0.2497; 0.5006 0.9140 0.2555; 0.3332 0.4988 0.5012; 0.4980 0.7535 0.4932; 0.3349 0.6673 0.7506; 0.4972 0.9165 0.7423; 0.6652 0.9990 0.9995; 0.8325 0.2517 0.0006; 0.6666 0.1677 0.2501; 0.8306 0.4246 0.2509; 0.6614 0.0011 0.5006; 0.8332 0.2518 0.5004; 0.6669 0.1667 0.7508; 0.8317 0.4189 0.7499; 0.6660 0.5053 0.0060; 0.8288 0.7474 0.0058; 0.8281 0.9112 0.2506; 0.6642 0.5037 0.4933; 0.8303 0.7484 0.4935; 0.6661 0.6672 0.7481; 0.8329 0.9147 0.7499", "B": "0.3341 0.9998 0.5001; 0.6653 0.6680 0.2514", "N": "0.9985 0.9956 0.1908; 0.1690 0.2457 0.1903; 0.9985 0.1665 0.4378; 0.1686 0.4115 0.4395; 0.9990 0.9998 0.6884; 0.1664 0.2486 0.6883; 0.9991 0.1663 0.9403; 0.1668 0.4153 0.9391; 0.0017 0.5001 0.1888; 0.1673 0.7518 0.1904; 0.0038 0.6697 0.4387; 0.1899 0.9288 0.4472; 0.0007 0.5005 0.6895; 0.1675 0.7499 0.6888; 0.9987 0.6683 0.9407; 0.1680 0.9180 0.9332; 0.3369 0.9964 0.1851; 0.4993 0.2526 0.1903; 0.3341 0.1419 0.4468; 0.4979 0.4127 0.4387; 0.3341 0.9996 0.6619; 0.5004 0.2501 0.6885; 0.3342 0.1647 0.9339; 0.5022 0.4176 0.9403; 0.3325 0.4998 0.1880; 0.5227 0.7405 0.1982; 0.3329 0.6652 0.4375; 0.4775 0.9283 0.4463; 0.3335 0.4999 0.6899; 0.5009 0.7491 0.6825; 0.3352 0.6681 0.9408; 0.4992 0.9148 0.9340; 0.6647 0.9999 0.1894; 0.8313 0.2552 0.1892; 0.6674 0.1670 0.4383; 0.8337 0.4196 0.4388; 0.6669 0.0000 0.6888; 0.8332 0.2513 0.6894; 0.6665 0.1664 0.9395; 0.8308 0.4192 0.9401; 0.6654 0.5249 0.1981; 0.8099 0.7378 0.1976; 0.6634 0.6697 0.4127; 0.8324 0.9174 0.4389; 0.6659 0.5019 0.6833; 0.8321 0.7489 0.6835; 0.6659 0.6672 0.9351; 0.8328 0.9141 0.9404"}}, "notes_on_the_results": {"doubts": ["In r²SCAN, the rock salt phase distorted past our own limit of 0.40 Å rms. It ended 0.83 Å rms from that lattice's sites.", "In PBEsol, the rock salt phase distorted past our own limit of 0.40 Å rms. It ended 0.75 Å rms from that lattice's sites."]}, "run_times": ["one phase's search with PET-MAD, and its r²SCAN+rVV10 relaxations in our DFT code, 3 runs (96 atoms): 129 to 159 s each on 4 vCPUs (AMD EPYC).", "one phase's search with PET-MAD, and its r²SCAN+rVV10 relaxations in our DFT code, 3 runs (96 atoms): 105 to 158 s each on 8 vCPUs (AMD EPYC).", "one route's r²SCAN+rVV10 relaxations and elastic bands in our DFT code, with starts and steps from PET-MAD (96 atoms): 742 s on 4 vCPUs (AMD EPYC).", "r²SCAN+rVV10 single points in our DFT code, with a search for lower electronic states and Bader charges (96 atoms): 213 s on 16 vCPUs (AMD EPYC).", "the phases, bands and saddle relaxed again in r²SCAN, in our DFT code, with steps from PET-MAD (96 atoms): 730 s on 8 vCPUs (AMD EPYC).", "r²SCAN single points in our DFT code, with a search for lower electronic states (96 atoms): 46 s on 16 vCPUs (AMD EPYC).", "the phases, bands and saddle relaxed again in PBEsol, in our DFT code, with steps from PET-MAD (96 atoms): 538 s on 8 vCPUs (AMD EPYC).", "PBEsol single points in our DFT code, with a search for lower electronic states (96 atoms): 35 s on 16 vCPUs (AMD EPYC).", "the phases, bands and saddle relaxed again in LDA, in our DFT code, with steps from PET-MAD (96 atoms): 457 s on 8 vCPUs (AMD EPYC).", "LDA single points in our DFT code, with a search for lower electronic states (96 atoms): 35 s on 16 vCPUs (AMD EPYC).", "HSE06 single points in our DFT code, with a search for lower electronic states (96 atoms): 47 s on one H200."]}